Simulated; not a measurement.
{"formula": "Cu2(PO4)(OH)", "space_group": "P2_1/c", "property": "magnetic ground state among collinear orders", "method": {"name": "r²SCAN", "program": "dft", "known_error": "On insulators without a U in our tests, it told rightly whether a magnet has a net moment or is an antiferromagnet in 124 of 135, missed measured ordered moments by 0.4 μB on average, and gave an order to 9 of 22 that really have none. Its competing phases and elements may have used any of our builds. Put on one zero, their energies agreed within 0.13 meV per atom in nine of ten, but about one magnetic run in fifty ended in another state."}, "notes": ["The moments are spins alone, and a site's is that within a sphere whose radius is about 0.4 of its atom's shortest bond.", "A label such as Cu1 counts that element's sites, in the structure's order."], "caution": "Some of these results are doubtful; see the notes after them.", "values": {"magnetic_order": "antiferromagnetic", "kind_of_order_is_decided_in_this_method": true, "net_moment_μB_per_formula_unit": 0.0, "site_moments_μB": {"Cu1": [0.69, -0.69], "Cu2": [0.69, -0.69], "O5": [0.04, -0.04]}, "list_of_orders": [{"order": "the ground state's order (spins opposed in all of the Cu2–Cu2 pairs at 2.92 Å, none at 2.95 Å, all of the Cu1–Cu2 pairs at 3.36 Å and all at 3.61 Å)", "energy_meV_per_magnetic_atom": -18.2}, {"order": "spins opposed in all of the Cu2–Cu2 pairs at 2.92 Å, none at 2.95 Å, all of the Cu1–Cu2 pairs at 3.36 Å and none at 3.61 Å", "energy_meV_per_magnetic_atom": -17.4}, {"order": "spins opposed in none of the Cu2–Cu2 pairs at 2.92 Å, none at 2.95 Å, all of the Cu1–Cu2 pairs at 3.36 Å and none at 3.61 Å", "energy_meV_per_magnetic_atom": -15.5}, {"order": "parallel spins", "energy_meV_per_magnetic_atom": 0}]}, "structure": {"cell": {"a": 5.872, "b": 8.4, "c": 9.971, "beta": 126.35}, "sites": [["Cu", "4e", 0.1567, 0.1247, 0.1382], ["Cu", "4e", 0.2511, 0.0014, 0.5011], ["H", "4e", 0.4357, 0.2097, 0.4225], ["P", "4e", 0.2244, 0.7491, 0.2321], ["O", "4e", 0.0575, 0.6148, 0.6022], ["O", "4e", 0.1309, 0.5896, 0.1315], ["O", "4e", 0.1537, 0.7521, 0.8563], ["O", "4e", 0.3753, 0.103, 0.3761], ["O", "4e", 0.4573, 0.2261, 0.6775]], "relaxed_in": "r²SCAN", "starting_structure": "a measured one from the Crystallography Open Database"}, "ground_state": {"method": "r²SCAN", "program": "dft", "energy_above_hull_meV_per_atom": 3}, "notes_on_the_results": {"notes": ["By their coarse meshes of k-points, the list's energies can be several meV off.", "Spins are opposed in half of the Cu2–Cu2 pairs at 2.94 Å and in all of the Cu1–Cu1 pairs at 3.06 Å.", "This is the lowest state found from 53 collinear starts. The list's distances and energies, per Cu, are from rougher runs with fewer k-points, on the structure relaxed from parallel spins. With the two compared states relaxed and with the full k-points, this state lies 20 meV per Cu below parallel spins. The list leaves out further states, from −13.7 up.", "Without a U, the gap in r²SCAN of a compound with moments on an open d shell can be several times too narrow."]}}